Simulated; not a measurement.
{"step": "Al(CH3CH(CH2)CH3)* + H* → Al* + CH3CH(CH3)CH3*", "abbreviations": {"CH3CH(CH2)CH3": "isobutyl, C4H9"}, "face": "D0₂₃-ZrAl₃(110)", "about": "Part of a network of reactions for the thermal atomic layer deposition of ZrAl3 on itself. The slab was cut from the crystal at rev-vdW-DF2's lattice (a = 4.007, c = 17.296 Å), and is 8.6 Å thick, with its lowest 57% of atoms held and Al outermost. In rev-vdW-DF2 it had the lowest surface energy of 26 endings of 5 low-index faces that aren't polar, each in its smallest cell, at chemical potentials midway between those of the film's equilibria with its two neighbouring solids. In rev-vdW-DF2's tests of this slab with Cl, CO and an adatom, a finer k-mesh than the energies' moved an energy of adsorption by up to 0.03 eV (1.9%), a wider cell (where the site was the same) by 0.01 eV (0.7%), and more held layers by 0.05 eV (3.6%), where the percentages are of those energies' mean size. The film is taken to be this form of the crystal, though it may grow in another, or be amorphous.", "method": "Plane-wave PAW DFT in our DFT code. rev-vdW-DF2 made the structures and vibrations, from starts that learned potentials proposed, and r²SCAN+rVV10, optB88-vdW and RPBE are single points on those structures. optB88-vdW is close kin to rev-vdW-DF2, so their agreement shows little, and RPBE has no dispersion, so it binds large fragments too weakly. A star marks what is adsorbed. Each fragment is alone in its cell on a clean face, where a film that grows is crowded and rough. Energies are electronic, with no zero-point energy unless they say so. The slab is Al66Zr18, with its lowest 48 atoms held, in a cell of 1.47 nm² by 27.5 Å, with a dipole correction. Its k-mesh is 2×2 shifted for structures and 3×3 shifted for energies, which are extrapolated from a Gaussian smearing of 0.2 eV. Each energy had a search for lower electronic states. rev-vdW-DF2's also tested for a magnet, and the other methods have spin only where it found one. Wavenumbers are with the slab held still, so by the reduced mass the stretch of a bond to one of its atoms is too low, by up to about half where that atom is much the lighter. Reactants and products are each at their lowest found, and apart, from runs that aren't among those timed here. Atoms count as bonded within 1.22 times the sum of their covalent radii plus 0.1 Å, and hollows of different stacking aren't told apart.", "search": "The learned potential PET-MAD began 18 scans and 40 guesses with the bonds half made, and refined the lowest, which it also tried at 24 other places. Another learned potential climbed from 32 copies of the lowest tops. DFT tried 4 of the lowest paths, and a lower one may exist. Moves between sites and conformers are taken to be faster than the step. One calculator jumped between all these structures, which is the likely cause of any warning on its trajectory's energy.", "known_errors": ["Against 15 barriers of small molecules on Ru, Rh, Ir and NiAl, derived from measurements (three are those of functionals that match molecular beams, one of them RPBE), the mean absolute error was 0.41 eV (46% of the mean size) in rev-vdW-DF2, 0.50 (55%) in r²SCAN+rVV10, 0.35 (39%) in optB88-vdW and 0.16 (18%) in RPBE. On average rev-vdW-DF2 put the 7 from the gas 0.56 eV (77%) too low, the 5 splittings on the surface 0.29 eV (31%) too low and the 3 recombinations 0.28 eV (22%) too high. In rev-vdW-DF2, 29 differences between them of over 0.2 eV (0.87 on average) were 58% off, and 86% had the right sign. So rev-vdW-DF2 missed our pass mark (0.2 eV and 25%, with differences under 50% off and 85% right in sign). RPBE met it. Trends between faces are barely tested. No measured case had a halogen, a precursor or a large ligand, or was on Mo or a silicide.", "In all 26 whole reactions that were checked against tabulated enthalpies (of metal halides, carbonyls and RuO₄), all four methods put the way from the gaseous precursor to the film too far uphill, by a mean 1.6 to 1.9 eV a molecule (47% to 57% of the mean size). Their spread doesn't show this error, and how it's shared among the steps is unknown.", "A random 162 steps were searched again on PET-MAD alone, about three times as hard and from another seed. In rev-vdW-DF2 its top was over 0.1 eV lower (about 14% of a typical barrier) in 24, and that much higher in 11. Only 10 of the lower ones were converged saddles that lead to the products, and those were at most 0.5 eV lower.", "As a test of the program alone, VASP made r²SCAN+rVV10 single points on the same structures for 1099 steps of smaller fragments without spin. Its barriers differed from our DFT code's by a mean 0.004 eV (0.6% of their mean size), and by at most 0.03."], "outcome": "The top is a saddle that was converged on DFT's forces, with a negative curvature along its mode. DFT relaxations from its two sides gave the structures before and after it. Those could stop at 0.05 eV/Å, so either may be a shelf and no true minimum.", "top_above_the_reactants_eV": {"rev-vdW-DF2": 1.8, "r²SCAN+rVV10": 1.86, "optB88-vdW": 1.88, "RPBE": 1.77, "range": "0.11 eV, 6% of their mean size (0.08 eV without RPBE)"}, "reaction_energy_eV": {"rev-vdW-DF2": -0.14, "r²SCAN+rVV10": -0.13, "optB88-vdW": -0.15, "RPBE": -0.29, "range": "0.16 eV, 90% of their mean size (0.02 eV without RPBE)", "signs": "agree"}, "rates": {"about": "By transition-state theory, at kT/h over the highest in free energy of the top and the two sides, with no tunnelling, diffusion or count of equivalent paths. Where two fragments meet, a constant is per site, and is to be multiplied by both coverages. The adsorbate's atoms vibrate harmonically on a rigid slab, with imaginary modes and those under 50 cm⁻¹ raised to that, which understates the entropy of what is loosely bound.", "°C": [200, 300, 400], "forward": {"rev-vdW-DF2_zero_point_change_to_the_top_eV": -0.02, "rev-vdW-DF2_prefactor_over_the_top_at_300_°C_per_s": "8.9e+12", "log10_rate_constant_per_s": {"rev-vdW-DF2": [-6.1, -2.7, -0.4], "r²SCAN+rVV10": [-6.7, -3.2, -0.8], "optB88-vdW": [-6.9, -3.4, -0.9], "RPBE": [-5.8, -2.5, -0.1], "range": [1.1, 0.9, 0.8], "range_without_RPBE": [0.8, 0.7, 0.5]}}, "backward": {"rev-vdW-DF2_zero_point_change_to_the_top_eV": -0.16, "rev-vdW-DF2_prefactor_over_the_top_at_300_°C_per_s": "5.7e+11", "log10_rate_constant_per_s": {"rev-vdW-DF2": [-7.3, -3.9, -1.6], "r²SCAN+rVV10": [-7.7, -4.3, -1.9], "optB88-vdW": [-8.1, -4.7, -2.2], "RPBE": [-8.5, -5.0, -2.5], "range": [1.2, 1.1, 0.9], "range_without_RPBE": [0.8, 0.8, 0.6]}}}, "in_rev-vdW-DF2": {"apart": {"Al(CH3CH(CH2)CH3)*": "Al to 4 Al and 1 Zr", "H*": "H to 2 Al", "Al*": "Al to 5 Al", "CH3CH(CH3)CH3*": "no bond to the slab"}, "along_the_path": {"before": {"eV_against_the_top_on_the_structures_mesh": -1.88, "parting_Al1–C2_Å": 2.0, "forming_C2–H15_Å": 2.93, "bonded": "Al to 3 Al and 1 Zr; H to 1 Al"}, "top": {"eV_against_the_top_on_the_structures_mesh": 0.0, "parting_Al1–C2_Å": 2.23, "forming_C2–H15_Å": 1.46, "bonded": "Al to 3 Al and 1 Zr"}, "after": {"eV_against_the_top_on_the_structures_mesh": -1.9, "parting_Al1–C2_Å": 4.39, "forming_C2–H15_Å": 1.1, "bonded": "Al to 5 Al"}}, "at_the_top": {"bonds_to_the_slab_Å": {"Al1–Al(s)": [2.64, 2.71, 3.16], "Al1–Zr(s)": [2.68]}, "own_bonds_Å": {"Al1–C2": 2.23, "C2–C5": 1.53, "C5–C7": 1.53, "C5–C11": 1.53, "Al1–H15": 1.77}, "bader_charge_e": -0.24, "bader_charges_e": {"Al1": 0.36, "C2": -0.4, "C5": 0.09, "C7": 0.02, "C11": 0.0}, "work_function_eV": {"clean": 4.21, "with_it": 3.56}, "d_band_centre_of_the_bonded_atoms_when_clean_eV": 1.24, "largest_move_of_a_slab_atom_Å": 0.21, "wavenumbers_cm-1": "1340i 26 35 61 73 101 122 195 213 235 263 333 359 396 471 721 743 783 896 941 950 966 1044 1128 1162 1168 1279 1302 1349 1354 1376 1423 1437 1442 1451 1531 2878 2895 2907 2922 2955 2972 2988 3007 3012", "structure_Å": "Al1 0.00 0.00 1.07; C2 0.29 0.78 3.14; H3 1.23 0.19 3.16; H4 0.59 1.80 3.44; C5 -0.78 0.21 4.08; H6 -0.37 0.30 5.10; C7 -2.07 1.05 4.02; H8 -1.87 2.11 4.22; H9 -2.54 0.98 3.03; H10 -2.79 0.70 4.77; C11 -1.07 -1.27 3.82; H12 -1.55 -1.41 2.84; H13 -0.16 -1.87 3.85; H14 -1.77 -1.67 4.58; H15 -0.25 1.49 1.99; Zr(s) -0.56 -0.43 -1.51; Al(s) 1.43 1.63 -1.23; Al(s) -1.12 2.19 0.13; Al(s) 2.14 -1.01 -0.26"}}, "run_times": ["a search for a fragment's poses with the learned potential PET-MAD (98 atoms): 926 s on 16 vCPUs (Intel Xeon).", "a search for a step's saddles with the learned potential PET-MAD (99 atoms): 2,901 s on 16 vCPUs (AMD EPYC).", "rev-vdW-DF2 search for a saddle and its ends in our DFT code, with the learned potential PET-MAD choosing the steps, 2 runs (99 atoms): 866 to 1,859 s each on 16 vCPUs (Intel Xeon).", "rev-vdW-DF2 relaxation of a slab in our DFT code (84 atoms): 34 s on 16 vCPUs (Intel Xeon).", "rev-vdW-DF2 single point on a slab in our DFT code, with a search for lower electronic states, 3 runs (84 to 99 atoms): 20 to 452 s each on 16 vCPUs (AMD EPYC, Intel Xeon).", "r²SCAN+rVV10 single point on a slab in our DFT code, with a search for lower electronic states, 2 runs (84 to 99 atoms): 100 to 112 s each on 16 vCPUs (AMD EPYC).", "optB88-vdW single point on a slab in our DFT code, with a search for lower electronic states, 2 runs (84 to 99 atoms): 71 to 98 s each on 16 vCPUs (AMD EPYC, Intel Xeon).", "RPBE single point on a slab in our DFT code, with a search for lower electronic states, 2 runs (84 to 99 atoms): 30 to 121 s each on 16 vCPUs (AMD EPYC, Intel Xeon).", "searches for saddles and their ends with a learned potential, and not DFT (99 atoms): 28 s on one shared H100.", "rev-vdW-DF2 force constants of an adsorbate by finite differences in our DFT code, 3 runs (99 atoms): 426 to 3,046 s each on 16 vCPUs (AMD EPYC, Intel Xeon)."]}